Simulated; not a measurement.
{"formula": "NaSmSe2", "space_group": "R-3m", "property": "effective masses", "method": {"name": "r²SCAN+rVV10 without spin–orbit coupling or phonons, as the bare bands' conductivity masses, averaged over each edge's carriers at 300 K", "program": "Our DFT code and BoltzTraP2 26.3.1", "known_error": "We have no test with 4f electrons in the core, and in our tests against HSE06 with spin–orbit coupling, r²SCAN's mean masses were 8% off for the electrons of 12 semiconductors and 13% off for the holes of nine, which were mostly too light."}, "notes": ["A carrier's mass is the harmonic mean over directions.", "The distance to the next band is the least at one k-point, among the states within 0.1 eV of the edge.", "Real 4f levels, which are left out, can lie within the gap, and then take the place of a band edge.", "Spin–orbit coupling splits a degenerate valence top, and can make the holes' density-of-states mass lighter.", "Coordinates of k are in the reciprocal axes of the conventional cell.", "The remaining notes are on the crystal's structure and ground state.", "Sm is calculated as trivalent, with its 4f electrons held in the core, so their moment and levels are left out. Its PAW file is pslibrary's, regenerated with an added f projector that was set by agreement with VASP.", "The gap in r²SCAN+rVV10 is usually too narrow, but the 4f levels that are left out, above all Pr's and Tb's, can really lie inside a wide gap, and make the real one narrower still."], "values": {"electron_mass_mₑ": 0.49, "electron_masses_by_direction_mₑ": {"in the ab plane": 0.44, "along c": 0.62}, "electron_density_of_states_mass_mₑ": 1.2, "effective_density_of_conduction_states_at_300_K_per_cm3": 3.5e+19, "conduction_bottom_at": "zone-boundary point k = (0, 0.5, 1)", "distance_to_the_next_conduction_band_eV": 2.43, "hole_mass_mₑ": 1.0, "hole_masses_by_direction_mₑ": {"in the ab plane": 0.96, "along c": 1.1}, "hole_density_of_states_mass_mₑ": 2.1, "effective_density_of_valence_states_at_300_K_per_cm3": 7.7e+19, "valence_top_at": "Γ", "distance_to_the_next_valence_band_eV": 0.0}, "structure": {"cell": {"a": 4.191, "c": 20.617}, "sites": [["Na", "3a", 0, 0, 0], ["Sm", "3b", 0, 0, 0.5], ["Se", "6c", 0, 0, 0.2458]], "relaxed_in": "r²SCAN+rVV10", "starting_structure": "a calculated one from the Materials Project"}, "ground_state": {"method": "r²SCAN+rVV10", "program": "our DFT code", "energy_above_hull_meV_per_atom": 0, "magnetic_order_without_4f_moments": "none"}, "notes_on_the_results": {"notes": ["Two bands meet at the valence top.", "The remaining notes are on the crystal's structure and ground state.", "An estimate puts this formula's other structure higher. It rests on a stored DFT result in VASP's r²SCAN+rVV10, shifted by a fit to the scale of our DFT code's r²SCAN+rVV10. Only the shift depends on a structure that a learned potential relaxed."]}, "run_times": {"this_property": ["Our DFT code, r²SCAN+rVV10 single point with band energies, 6 runs (4 atoms, 108 k-points): from 6 s (bands at 58 k-points) to 10 s (bands at 320 k-points) on 4 vCPUs (AMD EPYC), summing to 50 s.", "BoltzTraP2, band interpolation and Boltzmann transport (4 atoms, 4 bands, 801 irreducible k-points): 29 s on 4 vCPUs (AMD EPYC).", "Together these used 5.3 vCPU-minutes."]}}